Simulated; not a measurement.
{"formula": "Fe2(SeO3)3·H2O", "space_group": "P2_1/c", "property": "band gap", "method": {"name": "HSE06, without phonons or spin–orbit coupling", "program": "dft", "known_error": "In our tests on 44 magnetic insulators of 3d metals, HSE06 missed the measured gap, mostly an edge of absorption, by 0.7 eV on average, and was usually too wide."}, "notes": ["Excitations within a partly filled d shell can absorb light far below this gap.", "Coordinates of k are in the reciprocal axes of the conventional cell.", "The remaining notes are on the crystal's structure and ground state.", "r²SCAN+U can choose the wrong magnetic order, or give one to a crystal that really has none."], "values": {"band_gap_eV": 3.6, "gap_type": "direct", "valence_top_at": "zone-boundary point k = (0.5, 0, 0)", "conduction_bottom_at": "zone-boundary point k = (0.5, 0, 0)", "least_direct_gap_eV": 3.6, "sizes_of_the_largest_moments_within_atomic_spheres_μB": {"Fe": 4.03, "O": 0.1}}, "structure": {"cell": {"a": 7.968, "b": 10.013, "c": 12.797, "beta": 117.54}, "sites": [["Fe", "4e", 0.0315, 0.2282, 0.2269], ["Fe", "4e", 0.466, 0.2357, 0.269], ["H", "4e", 0.2664, 0.7379, 0.5121], ["H", "4e", 0.4468, 0.6868, 0.505], ["Se", "4e", 0.1311, 0.1696, 0.0019], ["Se", "4e", 0.1834, 0.5153, 0.1963], ["Se", "4e", 0.33, 0.5538, 0.8288], ["O", "4e", 0.0129, 0.7278, 0.442], ["O", "4e", 0.0767, 0.2194, 0.3915], ["O", "4e", 0.1199, 0.6054, 0.8163], ["O", "4e", 0.1759, 0.6, 0.3098], ["O", "4e", 0.2623, 0.1394, 0.7689], ["O", "4e", 0.2591, 0.1038, 0.2644], ["O", "4e", 0.3356, 0.6398, 0.7164], ["O", "4e", 0.3493, 0.2317, 0.0968], ["O", "4e", 0.387, 0.5705, 0.2013], ["O", "4e", 0.404, 0.7508, 0.5439]], "relaxed_in": "r²SCAN+U (U = 2.5 eV on Fe)", "starting_structure": "a calculated one from the Materials Project"}, "ground_state": {"method": "r²SCAN+U", "program": "dft", "energy_above_hull_meV_per_atom": 0, "band_gap_eV": 2.64, "magnetic_order": "antiferromagnetic"}, "notes_on_the_results": {"notes": ["The conduction bands are as low at the zone-boundary point k = (0.5, 0, −0.5), to within 0.01 eV."]}, "run_times": {"this_property": ["HSE06 single point with band energies (68 atoms, 6 k-points, bands at 6 k-points, spin-polarised): 1.9 min on 32 vCPUs (AMD EPYC)."]}}